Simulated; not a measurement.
{"formula": "MgCO3·3H2O", "space_group": "P2_1/c", "property": "Bader charges", "method": {"name": "r²SCAN+rVV10, with Bader's analysis of the density", "program": "our DFT code", "known_error": "In our tests on over 100 crystals, our DFT code's and VASP's mean charges of an element differed by 0.01 e in the median, and by about 0.3 e at most, in perchlorates, where our DFT code's match a calculation with all the electrons."}, "notes": ["Sites are numbered by element in the order of the structure's list, and are given only where an element's atoms differ by 0.05 e or more.", "A Bader charge is not an oxidation state: in a salt it's usually smaller, and in an alloy it also counts how the atoms share the space.", "Our own script averages the atoms' charges, and gives any maximum of the density on a bond between two like atoms of a non-metal or metalloid to those atoms.", "The remaining notes are on the crystal's structure and ground state.", "The gap in r²SCAN+rVV10 is typically 20 to 30% too narrow, by our tests."], "values": {"mean_charges_e": {"Mg": 1.78, "H": 0.64, "C": 2.38, "O": -1.33}, "charges_of_unlike_sites_e": {"O1": -1.39, "O2": -1.31, "O3": -1.35, "O4": -1.34, "O5": -1.31, "O6": -1.26}, "mean_basin_volumes_Å3": {"Mg": 4.7, "H": 1.7, "C": 3.4, "O": 16.6}}, "structure": {"cell": {"a": 7.557, "b": 5.342, "c": 13.88, "beta": 121.47}, "sites": [["Mg", "4e", 0.1099, 0.0785, 0.352], ["H", "4e", 0.1791, 0.6309, 0.0818], ["H", "4e", 0.2838, 0.5804, 0.2122], ["H", "4e", 0.3838, 0.1657, 0.2024], ["H", "4e", 0.3663, 0.1188, 0.085], ["H", "4e", 0.4225, 0.5796, 0.8333], ["H", "4e", 0.4913, 0.1693, 0.3992], ["C", "4e", 0.1794, 0.6278, 0.4125], ["O", "4e", 0.0734, 0.6944, 0.3082], ["O", "4e", 0.153, 0.5689, 0.1398], ["O", "4e", 0.2128, 0.1002, 0.9436], ["O", "4e", 0.2528, 0.6907, 0.9849], ["O", "4e", 0.3685, 0.0877, 0.3363], ["O", "4e", 0.4651, 0.148, 0.1667]], "relaxed_in": "r²SCAN+rVV10", "starting_structure": "a measured one from the Crystallography Open Database"}, "ground_state": {"method": "r²SCAN+rVV10", "program": "our DFT code", "energy_above_hull_meV_per_atom": 12, "magnetic_order": "none"}, "run_times": {"this_property": ["Our DFT code, r²SCAN+rVV10 single point with Bader charges (56 atoms, 105 k-points): 23 s on 16 vCPUs (AMD EPYC)."]}}